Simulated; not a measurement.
{"formula": "Ba8NiPdAu2", "space_group": "P2/m", "property": "relaxed structure and formation energy", "method": {"name": "r²SCAN", "program": "dft", "known_error": "On alloys and other crystals with few anions or none in our tests, it missed measured formation enthalpies by 0.05 eV per atom and volumes by 1.5% on average. Its competing phases and elements may have used any of our builds. Put on one zero, their energies agreed within 0.13 meV per atom in nine of ten, but about one magnetic run in fifty ended in another state."}, "notes": ["A learned potential took the relaxation's first steps, and DFT finished it. No distortion of lower symmetry was looked for, except any that an order of spins or orbitals brings, so the crystal may be unstable against one.", "The values with spin–orbit coupling rest on a further run, with no atom moved. All the others leave it out.", "The hull is built from a list of measured and predicted phases of these elements, in the same method. Most of those were relaxed by a learned potential and then loosely by DFT, which in a few left the potential's cell as it was.", "In our tests the cohesive energies of 22 transition metals missed by 0.4 eV per atom on average, and a compound carries its elements' errors in proportion.", "The states at the Fermi level are averaged over about 0.1 eV.", "A label such as Ba1 counts that element's sites, in the structure's order.", "Our list of phases has no other structure of this formula, so none was compared."], "structure": {"cell": {"a": 7.611, "b": 9.502, "c": 7.669, "beta": 90.23}, "sites": [["Ba", "2m", 0.2818, 0, 0.2973], ["Ba", "2n", 0.2866, 0.5, 0.3021], ["Ba", "4o", 0.2007, 0.245, 0.8137], ["Ni", "1a", 0, 0, 0], ["Pd", "1b", 0, 0.5, 0], ["Au", "2l", 0.5, 0.2481, 0.5]], "relaxed_in": "r²SCAN", "before_relaxation": {"source": "a calculated one from the Alexandria database", "space_group": "P2/m", "cell": {"a": 7.599, "b": 9.532, "c": 7.795, "beta": 90.17}, "sites": [["Ba", "2m", 0.2636, 0, 0.3132], ["Ba", "2n", 0.2678, 0.5, 0.3184], ["Ba", "4o", 0.2177, 0.2451, 0.8287], ["Ni", "1a", 0, 0, 0], ["Pd", "1b", 0, 0.5, 0], ["Au", "2l", 0.5, 0.2482, 0.5]]}}, "values": {"formation_energy_eV_per_atom": -0.376, "energy_above_hull_meV_per_atom": 27, "cohesive_energy_eV_per_atom": 3.03, "band_gap_eV": 0.0, "states_at_fermi_level_per_eV_per_atom": 0.55, "unenhanced_sommerfeld_coefficient_mJ_per_K2_per_mol_of_atoms": 1.29, "density_g_per_cm3": 4.96, "volume_Å3_per_atom": 46.22, "magnetic_order": "none", "formation_energy_with_spin_orbit_eV_per_atom": -0.373, "band_gap_with_spin_orbit_eV": 0.0, "states_at_fermi_level_with_spin_orbit_per_eV_per_atom": 0.57, "dimensions_of_bonding": 3, "is_polar": false, "nearest_neighbours_Å": {"Ba–Ni": 3.12, "Ba–Pd": 3.18, "Ba–Au": 3.26}, "neighbours": {"Ba1": "1 Ni at 3.12 Å and 2 Au at 3.27 Å", "Ba2": "1 Pd at 3.18 Å and 2 Au at 3.26 Å", "Ba3": "1 Ni at 3.13 Å, 1 Pd at 3.20 Å and 1 Au at 3.32 Å", "Ni": "6 Ba (2 at 3.12 and 4 at 3.13 Å) [octahedron, angles 84 to 96°]", "Pd": "6 Ba (2 at 3.18 and 4 at 3.20 Å) [octahedron, angles 82 to 98°]", "Au": "6 Ba (2 at 3.26, 2 at 3.27 and 2 at 3.32 Å) [octahedron, angles 86 to 93°]"}, "lowest_mixture_of_other_formulas": [{"formula": "Ba3Au", "space_group": "P6_322", "share_of_atoms": 0.667, "formation_energy_eV_per_atom": -0.436, "structure_is_from": "our own calculations"}, {"formula": "Ba2Pd", "space_group": "R3m", "share_of_atoms": 0.25, "formation_energy_eV_per_atom": -0.452, "structure_is_from": "OQMD"}, {"formula": "Ni", "share_of_atoms": 0.083}], "energy_above_that_mixture_meV_per_atom": 27}, "notes_on_the_results": {"notes": ["The formation energy is relative to bcc Ba, ferromagnetic fcc Ni, fcc Pd (ferromagnetic in r²SCAN, unlike the real metal; the moments lower that metal by about 10 meV per Pd atom) and fcc Au.", "No lower state came from starting with parallel spins."]}, "run_times": {"relaxation_and_ground_state": ["The learned potential PET-OMat, first guess at the structure, which DFT may not use (12 atoms): 7 s on 4 vCPUs (Intel Xeon).", "r²SCAN single point, 2 runs (12 atoms): 22 s (72 k-points, light settings) and 59 s (3×3×3 k-mesh, spin-polarised) on 4 vCPUs (AMD EPYC).", "r²SCAN single point, 2 runs (12 atoms, 72 k-points, spin-polarised, light settings): 15 to 25 s each on 16 vCPUs (AMD EPYC).", "r²SCAN relaxation, 3 runs (12 atoms): from 17 s (72 k-points, 2 steps) to 21 s (160 k-points, 2 steps) on 16 vCPUs (AMD EPYC), summing to 57 s.", "r²SCAN single point with band energies (12 atoms, 90 k-points, bands at 138 k-points): 28 s on 16 vCPUs (AMD EPYC).", "r²SCAN single point with density of states (12 atoms, 32 k-points, 256-point k-mesh for the density of states): 16 s on 16 vCPUs (AMD EPYC).", "r²SCAN+SOC single point with density of states (12 atoms, 32 k-points, 256-point k-mesh for the density of states): 80 s on 16 vCPUs (AMD EPYC).", "Together these used 65 vCPU-minutes."]}}